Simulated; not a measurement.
{"formula": "KEuGeS4", "space_group": "P2_1", "property": "the electronic and static permittivities, Born charges and optical vibrations at Γ", "method": {"name": "the dielectric response, starting from the crystal as relaxed in r²SCANh", "program": "our DFT code", "as_run": ["A magnet's response isn't set up here in r²SCANh, and r²SCAN gave no gap of 0.3 eV or more, so the crystal was relaxed again in PBEsol+U, with a U of 8.8 eV on Eu. Its cell is then 3.6% smaller, with the space group P2_1/m."], "in_general": "Perturbation theory gives the electronic permittivity and, except in most magnets, the Born charges. Where it can't take the ground state's functional, another stands in. Harmonic vibrations give the ions' part. Against measurements, r²SCAN's electronic permittivity was typically 5% off (HSE06's 2%), at worst 31% high or 66% low, and the top frequency 3%. Across 120 crystals, r²SCAN's static permittivity was typically 4% off below 20, and 21% above. Our DFT code gives the electrons' response and force constants. A repeat uses VASP. Our own scripts take slopes where runs give only forces or Berry phases, impose symmetry and sum rules, find the modes, and apply Gonze and Lee's formulas.", "caveats": ["Those differ slightly, which adds to the error of any difference between the runs, and can by itself fail a check."]}, "values": {"electronic_permittivity": null, "static_permittivity": null, "refractive_index": null, "birefringence": null, "lowest_optical_vibration_at_Γ_in_cm⁻¹": null, "highest_vibration_at_Γ_without_the_longitudinal_shift_in_cm⁻¹": null, "highest_vibration_at_Γ_with_the_longitudinal_shift_in_cm⁻¹": null}, "structure": {"cell": {"a": 6.635, "b": 6.76, "c": 8.615, "beta": 107.17}, "sites": [["K", "2a", 0.2368, 0, 0.4359], ["Eu", "2a", 0.2668, 0.9745, 0.9442], ["Ge", "2a", 0.2769, 0.5196, 0.1781], ["S", "2a", 0.0709, 0.5797, 0.9297], ["S", "2a", 0.0784, 0.5262, 0.3398], ["S", "2a", 0.4793, 0.2533, 0.7754], ["S", "2a", 0.4722, 0.2503, 0.2046]], "relaxed_in": "r²SCANh", "starting_structure": "a measured one from the Crystallography Open Database"}, "notes_on_the_results": {"notes": ["Permittivity: no result. A magnet's response isn't set up here in r²SCANh, and r²SCAN gave no gap of 0.3 eV or more, so the crystal was relaxed again in PBEsol+U, with a U of 8.8 eV on Eu. Its cell is then 3.6% smaller, with the space group P2_1/m. In PBEsol+U the crystal has no gap, so it screens a steady field completely."]}, "run_times": {"this_calculation": ["Our DFT code, r²SCAN single point (14 atoms, 24 k-points, spin-polarised): 13 s on 4 vCPUs (AMD EPYC).", "Our DFT code, r²SCAN single point (14 atoms, 252 k-points, spin-polarised): 32 s on 16 vCPUs (AMD EPYC).", "Our DFT code, r²SCAN relaxation (14 atoms, 120 k-points, spin-polarised, 4 steps): 72 s on 16 vCPUs (Intel Xeon).", "Our DFT code, PBEsol+U single point (14 atoms, 24 k-points, spin-polarised): 20 s on 4 vCPUs (AMD EPYC).", "Our DFT code, PBEsol+U search for the lowest filling of the orbitals, 2 runs (14 atoms, spin-polarised, light settings): 7 s (8 k-points) and 38 s (12 k-points) on 4 vCPUs (AMD EPYC).", "Our DFT code, PBEsol+U single point, 3 runs (14 atoms, spin-polarised): from 9 s to 15 s (both of those: 18 k-points, light settings) on 4 vCPUs (AMD EPYC), summing to 39 s.", "Our DFT code, PBEsol+U relaxation, 3 runs (14 atoms, spin-polarised): from 44 s (120 k-points, 8 steps) to 71 s (240 k-points, 2 steps) on 16 vCPUs, summing to 2.7 min.", "Our DFT code, PBEsol+U single point with band energies (14 atoms, 240 k-points, bands at 195 k-points, spin-polarised): 1.7 min on 16 vCPUs (Intel Xeon).", "Together these used 1.8 vCPU-hours."]}}